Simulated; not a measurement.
{"formula": "BaSr2Mn2Si4O14", "space_group": "C2", "property": "effective masses", "method": {"name": "r²SCAN+U without spin–orbit coupling or phonons, as the bare bands' conductivity masses, averaged over each edge's carriers at 300 K", "program": "The DFT code and BoltzTraP2 26.3.1"}, "notes": ["A carrier's mass is the harmonic mean over directions.", "The distance to the next band is the least at one k-point, among the states within 0.1 eV of the edge.", "A density-of-states mass is that of one band with both spins which would hold as many carriers.", "The moments are held in their order, which a real crystal may have lost at 300 K. Another order, even of nearly the same energy, can halve or double a heavy mass.", "Values are capped at 50 mₑ. A heavier mass is only rough, and the interpolation's noise can make it far too light.", "These masses can depend strongly on the U, and with the same U two codes differed by a quarter in one of our tests. Real carriers in such a crystal may hop as small polarons, which are left out.", "Coordinates of k are in the reciprocal axes of the conventional cell.", "The remaining notes are on the crystal's structure and ground state.", "In our tests on oxides, the gap in r²SCAN with a U missed measured ones by 0.5 eV on average, and was about as often too wide as too narrow.", "r²SCAN+U can choose the wrong magnetic order, or give one to a crystal that really has none."], "caution": "Some of these results are doubtful; see the notes after them.", "structure": {"cell": {"a": 14.664, "b": 7.789, "c": 5.165, "beta": 93.34}, "sites": [["Ba", "2a", 0, 0.0032, 0], ["Sr", "4c", 0.2039, 0.3246, 0.9814], ["Mn", "2a", 0, 0.53, 0], ["Mn", "2b", 0, 0.3365, 0.5], ["Si", "4c", 0.1309, 0.6532, 0.462], ["Si", "4c", 0.1742, 0.0303, 0.5142], ["O", "4c", 0.0599, 0.3533, 0.193], ["O", "4c", 0.0621, 0.7055, 0.221], ["O", "4c", 0.0966, 0.146, 0.6347], ["O", "4c", 0.099, 0.5141, 0.6688], ["O", "4c", 0.1623, 0.8306, 0.6237], ["O", "4c", 0.184, 0.0348, 0.2089], ["O", "4c", 0.2272, 0.5887, 0.33]], "relaxed_in": "r²SCAN+U (U = 1.7 eV on Mn)", "starting_structure": "a measured one from the Crystallography Open Database"}, "values": {"electron_mass_mₑ": 6.5, "electron_masses_by_direction_mₑ": {"along c": 3.1, "along b": 8.5, "normal to the bc plane": "over 50"}, "electron_density_of_states_mass_mₑ": 3.8, "effective_density_of_conduction_states_at_300_K_per_cm3": 1.8e+20, "conduction_bottom_at": "zone-boundary point k = (0, 0, 0.5)", "distance_to_the_next_conduction_band_of_its_spin_eV": 0.59, "distance_to_the_conduction_bottom_of_the_other_spin_eV": 1.8, "hole_mass_mₑ": 12, "hole_masses_by_direction_mₑ": {"at 4° from c": 4.6, "along b": "over 50", "at 4° from the normal to the bc plane": "over 50"}, "hole_density_of_states_mass_mₑ": 13, "effective_density_of_valence_states_at_300_K_per_cm3": 1.1e+21, "valence_top_at": "near k = (0.75, 0.25, −0.3)", "distance_to_the_next_valence_band_of_its_spin_eV": 0.01, "distance_to_the_valence_top_of_the_other_spin_eV": 0.69}, "ground_state": {"method": "r²SCAN+U", "program": "dft", "energy_above_hull_meV_per_atom": 0, "magnetic_order": "ferromagnetic", "kind_of_order_is_decided_in_this_method": false}, "notes_on_the_results": {"notes": ["Electrons, whose edge lies at the zone-boundary point k = (0, 0, 0.5): 3.08 mₑ along c, 8.49 along b and 60 normal to the bc plane, with a harmonic mean of 6.54. Their density-of-states mass, that of one band with both spins which would hold as many carriers as all their valleys do, is 3.75 mₑ. At the edge's own wavevector, the next band of its spin lies 0.72 eV higher. Among the states within 0.1 eV of the edge, that vertical distance falls to about 0.59 eV. The other spin's edge lies about 1.80 eV higher.", "Holes, whose edge lies at a point near k = (0.75, 0.25, −0.3): 4.60 mₑ at 4° from c, 85 along b and 85 at 4° from the normal to the bc plane, with a harmonic mean of 12.4. Their density-of-states mass, that of one band with both spins which would hold as many carriers as all their valleys do, is 12.5 mₑ. At the edge's own wavevector, the next band of its spin lies 0.20 eV lower. Among the states within 0.1 eV of the edge, that vertical distance falls to about 0.01 eV. The other spin's edge lies about 0.69 eV lower.", "The gap of these bands, 2.08 eV, is well under HSE06's, 3.56, but HSE06 can overstate the gaps of such compounds, so either may be the nearer.", "The remaining notes are on the crystal's structure and ground state.", "The magnetic order is undecided, since the lowest states are too close to rank with confidence."], "on_the_method": {"known_error": "We have no test on magnets or on bands as narrow as its electrons' and holes', whose masses depend strongly on the functional and the U, and whose real carriers often hop as small polarons."}}, "run_times": {"this_property": ["r²SCAN+U single point with band energies, 5 runs (23 atoms, 240 k-points, spin-polarised): from 55 s (bands at 1 k-point) to 3.5 min (bands at 320 k-points) on 16 vCPUs (AMD EPYC), summing to 12 min.", "BoltzTraP2, band interpolation and Boltzmann transport (23 atoms, 4 bands, 307 irreducible k-points): 4 s on 4 vCPUs (Intel Xeon).", "Together these used 3.1 vCPU-hours."]}}